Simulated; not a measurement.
{"material": "amorphous SiO₂/largely crystalline HfO₂ with an oxide layer of 75% P and 25% Pa", "family": "dipole layers between amorphous silica and largely crystalline hafnia", "design": {"dopant": "P", "codopant": "Pa", "share": 25}, "added_cations_1e14_per_cm2": {"P": 5.44, "Pa": 1.81}, "method": "Learned potentials made this structure. NEP89 quenched the two films, and PET-MAD relaxed them, and then, with every mass set to 25 u, melted the middle of the stack at 5000 K, held it at 3200 K for 4.5 ps, cooled it to 1400 K in 9 ps and then to 100 K, and relaxed it. r²SCAN at 500 eV (PAW, Γ point, dipole correction) then relaxed it for up to 12 steps, towards 0.12 eV/Å. Atoms tagged 0 stayed where the potentials put them, and those tagged 2 moved as one body. The undoped stacks' and crystalline oxides' values were calculated beforehand in the DFT code, with the same PAW files. A threshold shift is the vacuum step of a blank, which is the same stack with a layer of HfO₂, less this stack's. In trials with P alone, no chain of bonds joined the silica to the hafnia in 3 of 16 cells. The shift of such a cell is that of two separate faces with the oxide between them, and not of a bonded gate stack.", "check_against_measurements": "This method missed its check: for six elements, differences between mean shifts were 0.32 V off, where 0.25 was allowed and predicting no change gives 0.44. That supports a large change's direction, and not its size. The other quantities are unchecked. No measured shift was compared for P. No measured shift was compared for Pa.", "limits": "There is no silicon channel, gate metal or fixed charge, and the layer was put at the interface by hand. The potentials have no explicit long-range electrostatics. PET-MAD's energies favour large dipoles more than r²SCAN's do, so it probably exaggerates differences between layers. The slab's free faces can set its gap. The melt's height is fixed by an assumed volume for each oxide, which the added thickness mostly repeats.", "note": "This is one small glass. Its step scatters from glass to glass by 0.6 to 1.2 V, depending on the layer, so only the mean of many is a prediction. A state's shares are as the DFT code divides it among the atoms, and another division would give other shares.", "zero_of_the_shifts": "The blank only adds HfO₂ to HfO₂, which should shift nothing, yet its vacuum step lies 0.26 ± 0.05 V from that of the stack with no layer, for an unknown cause. So the zero of these shifts is unsure by about that much, and those from the blank were mostly more negative than the measured ones.", "threshold_shift_of_all_cells_V": {"mean": -0.594, "standard_error": 0.094, "cells": 126, "mean_from_the_stack_with_no_layer": -0.326}, "r2SCAN": {"vacuum_step_hafnia_less_silica_eV": -1.756, "slab_gap_eV": 2.66, "highest_filled_state_shares": {"Si": 0.01, "O": 0.93, "Hf": 0.0, "P": 0.06, "Pa": 0.01}, "lowest_empty_state_shares": {"Si": 0.0, "O": 0.1, "Hf": 0.0, "P": 0.0, "Pa": 0.89}, "threshold_shift_V": 0.489, "largest_force_left_eV_per_angstrom": 0.108, "dopants": {"P": {"effective_coordination_number": 3.88, "oxygen_bond_angstrom": 1.538, "share_of_its_oxygens_on_Si": 0.14, "share_of_its_oxygens_on_Hf": 0.45}, "Pa": {"effective_coordination_number": 6.15, "oxygen_bond_angstrom": 2.208, "share_of_its_oxygens_on_Si": 0.21, "share_of_its_oxygens_on_Hf": 0.43}}, "Si_O_Si_bridges": 45, "oxygens_on_one_Si": 6, "O_O_bonds": 0}, "structure_from_the_learned_potentials": {"cell_angstrom": [10.5, 10.5, 30.0], "elements": "Si O Si O O O O O O Si O O Si O O O Si O O O Si O O O Si O O O O O Si O Si Si Si Si Si Si O O O O O Si Si O O O Si O O Si O Si Si O O Si O Si O O O O Si O O O O O Si O O O O Hf O O O O Hf O O Hf O Hf Hf O O O O O Hf O Hf O Hf O Hf Hf Hf O Hf O Hf O Hf O Hf O O Hf O O Hf O Hf O O O O O O Hf Hf Hf Hf O O O O Hf O O O O O O O O O Hf O O P P O O O O O Pa O O O O O P P O Pa O P O O O O O P O O O", "tags": "1101011001111011100000001111101011110001110010010010100110011011100100011222211212221212111121121112121222112221121122111211122112222222111122121111111111111111111111111111", "positions_angstrom": [[8.967, 1.978, 11.246], [8.599, 1.618, 12.782], [9.562, 9.841, 6.411], [10.214, 7.126, 11.624], [8.583, 8.67, 5.803], [7.7, 2.06, 10.288], [1.397, 1.81, 11.878], [3.155, 3.699, 7.966], [9.185, 4.072, 5.706], [2.97, 5.306, 11.313], [1.933, 0.207, 9.74], [9.93, 0.932, 10.469], [7.865, 7.891, 9.561], [2.905, 9.26, 7.699], [3.534, 8.866, 10.526], [5.728, 3.491, 9.87], [2.462, 9.22, 9.314], [1.441, 1.63, 7.402], [7.373, 2.01, 5.886], [2.531, 6.176, 7.416], [7.741, 3.559, 6.337], [5.068, 5.57, 7.696], [2.299, 7.861, 5.475], [6.284, 1.317, 8.157], [0.915, 0.532, 10.973], [1.358, 3.019, 9.682], [9.249, 8.713, 9.79], [3.899, 4.055, 11.675], [4.925, 5.566, 15.174], [8.574, 0.166, 7.428], [6.68, 8.589, 12.022], [7.752, 3.458, 7.993], [3.65, 8.242, 12.032], [6.837, 2.6, 9.055], [5.457, 3.742, 11.477], [7.806, 0.464, 13.607], [7.122, 0.737, 6.901], [2.515, 6.272, 5.798], [0.587, 4.054, 7.422], [1.797, 7.018, 14.738], [5.731, 2.364, 12.318], [3.322, 5.664, 9.771], [2.121, 0.061, 5.498], [1.067, 1.28, 5.833], [8.748, 6.435, 11.774], [4.037, 5.784, 5.322], [10.129, 0.573, 5.498], [1.272, 8.125, 9.579], [3.575, 5.255, 8.25], [0.416, 9.106, 6.923], [6.222, 4.952, 12.228], [7.108, 8.424, 6.502], [6.732, 0.963, 17.124], [5.492, 5.781, 6.135], [1.964, 9.177, 6.373], [6.662, 8.541, 10.415], [5.175, 8.417, 12.518], [1.657, 3.068, 8.138], [7.347, 8.009, 8.061], [0.927, 3.259, 11.214], [8.152, 6.407, 10.23], [6.373, 9.893, 6.342], [3.209, 6.694, 12.08], [1.506, 4.697, 11.654], [0.082, 8.371, 10.665], [0.985, 2.749, 5.124], [1.237, 5.369, 5.25], [7.41, 9.925, 12.45], [6.233, 7.219, 5.869], [6.572, 4.59, 5.809], [0.334, 4.105, 5.821], [7.635, 7.386, 12.609], [2.251, 1.759, 19.219], [2.389, 8.172, 23.056], [0.626, 3.239, 24.871], [4.138, 7.059, 23.342], [5.883, 5.652, 22.857], [0.836, 9.555, 20.741], [5.788, 3.88, 19.156], [7.642, 0.432, 24.808], [5.634, 0.004, 20.896], [4.134, 3.243, 24.869], [0.632, 0.43, 24.814], [4.131, 1.808, 23.344], [7.68, 6.723, 21.187], [0.638, 7.056, 23.349], [0.876, 3.246, 19.07], [7.63, 3.242, 24.867], [4.122, 4.302, 20.977], [9.47, 3.541, 19.704], [0.864, 4.409, 20.749], [4.294, 6.87, 21.129], [9.38, 4.391, 24.444], [9.477, 6.513, 19.174], [5.909, 5.428, 20.727], [2.376, 0.395, 22.859], [9.513, 0.253, 20.727], [9.027, 2.202, 16.211], [4.027, 2.897, 19.433], [2.38, 4.391, 24.444], [2.303, 0.366, 20.668], [5.882, 2.923, 23.049], [0.559, 7.952, 19.501], [4.13, 5.682, 24.81], [0.628, 1.805, 23.342], [4.144, 8.491, 24.871], [7.787, 7.787, 19.107], [7.556, 4.202, 20.981], [5.883, 4.392, 24.438], [7.637, 8.491, 24.869], [5.888, 8.175, 23.047], [4.412, 8.015, 19.104], [0.566, 1.559, 21.172], [9.381, 5.651, 22.863], [9.385, 5.315, 20.806], [4.079, 1.58, 21.184], [9.391, 9.644, 24.44], [9.391, 8.173, 23.056], [8.105, 8.964, 17.577], [0.047, 3.838, 17.291], [6.519, 7.278, 15.622], [0.642, 8.488, 24.876], [6.008, 6.65, 19.11], [2.534, 5.594, 20.699], [8.719, 0.163, 16.766], [7.633, 1.807, 23.338], [5.89, 9.641, 24.439], [9.143, 8.928, 20.072], [3.875, 9.561, 20.494], [5.885, 0.399, 22.857], [7.629, 5.684, 24.816], [7.638, 7.058, 23.343], [4.134, 0.432, 24.812], [2.379, 2.919, 23.059], [9.386, 0.398, 22.852], [2.374, 5.647, 22.861], [0.53, 8.049, 17.379], [7.596, 1.192, 21.145], [2.488, 7.138, 19.364], [6.357, 0.944, 14.207], [0.632, 5.68, 24.821], [2.389, 9.641, 24.444], [6.312, 8.97, 19.953], [9.38, 2.926, 23.051], [5.038, 6.945, 15.832], [9.169, 3.672, 16.578], [2.087, 9.591, 18.374], [9.086, 1.05, 18.897], [8.922, 4.647, 15.432], [2.221, 9.305, 15.791], [0.613, 9.57, 11.645], [7.097, 5.343, 14.192], [4.868, 9.808, 17.79], [8.581, 10.316, 14.833], [2.616, 4.299, 18.932], [8.772, 5.242, 12.833], [4.134, 2.188, 14.34], [5.515, 2.224, 13.899], [1.276, 9.353, 17.087], [0.615, 6.811, 21.223], [7.597, 2.709, 19.266], [2.77, 8.929, 13.287], [5.343, 0.74, 17.732], [8.014, 4.004, 17.586], [9.817, 3.361, 11.307], [4.353, 1.859, 17.478], [0.286, 10.48, 16.816], [4.417, 7.127, 17.213], [2.642, 8.196, 14.69], [5.684, 1.194, 19.281], [4.196, 8.015, 14.975], [6.436, 3.358, 14.498]]}, "structure_after_r2SCAN": {"cell_angstrom": [10.5, 10.5, 30.0], "elements": "Si O Si O O O O O O Si O O Si O O O Si O O O Si O O O Si O O O O O Si O Si Si Si Si Si Si O O O O O Si Si O O O Si O O Si O Si Si O O Si O Si O O O O Si O O O O O Si O O O O Hf O O O O Hf O O Hf O Hf Hf O O O O O Hf O Hf O Hf O Hf Hf Hf O Hf O Hf O Hf O Hf O O Hf O O Hf O Hf O O O O O O Hf Hf Hf Hf O O O O Hf O O O O O O O O O Hf O O P P O O O O O Pa O O O O O P P O Pa O P O O O O O P O O O", "tags": "1101011001111011100000001111101011110001110010010010100110011011100100011222211212221212111121121112121222112221121122111211122112222222111122121111111111111111111111111111", "positions_angstrom": [[9.056, 1.951, 11.135], [8.744, 1.536, 12.669], [9.562, 9.841, 6.411], [10.266, 7.152, 11.611], [8.583, 8.67, 5.803], [7.75, 2.022, 10.24], [1.418, 1.827, 11.884], [3.155, 3.699, 7.966], [9.185, 4.072, 5.706], [3.036, 5.276, 11.324], [2.064, 0.211, 9.783], [10.044, 0.953, 10.329], [7.917, 7.849, 9.527], [2.905, 9.26, 7.699], [3.602, 8.795, 10.49], [5.741, 3.441, 9.872], [2.517, 9.216, 9.317], [1.441, 1.63, 7.402], [7.373, 2.01, 5.886], [2.531, 6.176, 7.416], [7.741, 3.559, 6.337], [5.068, 5.57, 7.696], [2.299, 7.861, 5.475], [6.284, 1.317, 8.157], [0.987, 0.552, 10.951], [1.423, 3.034, 9.69], [9.26, 8.725, 9.788], [3.952, 4.017, 11.694], [5.182, 5.345, 15.216], [8.574, 0.166, 7.428], [6.767, 8.507, 11.98], [7.752, 3.458, 7.993], [3.765, 8.209, 11.999], [6.853, 2.582, 9.044], [5.494, 3.65, 11.481], [8.002, 0.341, 13.466], [7.122, 0.737, 6.901], [2.515, 6.272, 5.798], [0.587, 4.054, 7.422], [1.835, 7.014, 14.727], [5.752, 2.245, 12.279], [3.337, 5.643, 9.778], [2.121, 0.061, 5.498], [1.067, 1.28, 5.833], [8.836, 6.396, 11.692], [4.037, 5.784, 5.322], [10.129, 0.573, 5.498], [1.292, 8.166, 9.578], [3.575, 5.255, 8.25], [0.416, 9.106, 6.923], [6.333, 4.804, 12.236], [7.108, 8.424, 6.502], [7.132, 0.899, 16.902], [5.492, 5.781, 6.135], [1.964, 9.177, 6.373], [6.674, 8.398, 10.387], [5.27, 8.473, 12.504], [1.657, 3.068, 8.138], [7.347, 8.009, 8.061], [0.969, 3.273, 11.21], [8.27, 6.358, 10.146], [6.373, 9.893, 6.342], [3.375, 6.646, 12.09], [1.56, 4.698, 11.677], [0.103, 8.413, 10.658], [0.985, 2.749, 5.124], [1.237, 5.369, 5.25], [7.621, 9.801, 12.307], [6.233, 7.219, 5.869], [6.572, 4.59, 5.809], [0.334, 4.105, 5.821], [7.672, 7.258, 12.548], [2.676, 1.8, 19.047], [2.873, 8.111, 22.874], [1.11, 3.178, 24.69], [4.622, 6.998, 23.161], [6.367, 5.591, 22.676], [1.302, 9.506, 20.696], [6.273, 3.83, 19.014], [8.126, 0.371, 24.626], [6.096, -0.028, 20.71], [4.618, 3.182, 24.688], [1.116, 0.369, 24.632], [4.615, 1.747, 23.163], [8.162, 6.664, 21.008], [1.122, 6.995, 23.168], [1.365, 3.298, 18.755], [8.113, 3.18, 24.686], [4.578, 4.276, 20.798], [9.967, 3.531, 19.446], [1.358, 4.362, 20.507], [4.804, 6.827, 20.939], [9.864, 4.33, 24.263], [9.955, 6.47, 19.014], [6.401, 5.361, 20.546], [2.86, 0.334, 22.678], [9.997, 0.212, 20.568], [9.428, 2.09, 15.947], [4.484, 2.897, 19.241], [2.864, 4.33, 24.263], [2.75, 0.338, 20.458], [6.365, 2.862, 22.868], [1.023, 7.951, 19.394], [4.614, 5.621, 24.629], [1.112, 1.744, 23.161], [4.628, 8.43, 24.69], [8.268, 7.732, 18.951], [8.06, 4.135, 20.795], [6.367, 4.331, 24.257], [8.121, 8.43, 24.687], [6.372, 8.114, 22.866], [4.916, 7.956, 18.993], [1.032, 1.504, 21.01], [9.865, 5.59, 22.682], [9.885, 5.256, 20.619], [4.54, 1.541, 20.981], [9.875, 9.583, 24.259], [9.875, 8.112, 22.874], [8.494, 8.885, 17.397], [0.447, 3.765, 16.976], [6.716, 7.152, 15.339], [1.126, 8.427, 24.695], [6.506, 6.586, 18.92], [2.999, 5.567, 20.508], [9.065, 0.081, 16.554], [8.117, 1.746, 23.157], [6.374, 9.58, 24.258], [9.633, 8.902, 19.878], [4.34, 9.537, 20.308], [6.369, 0.338, 22.676], [8.113, 5.623, 24.635], [8.121, 6.997, 23.162], [4.618, 0.371, 24.631], [2.863, 2.858, 22.878], [9.87, 0.337, 22.671], [2.858, 5.586, 22.68], [0.905, 8.028, 17.294], [8.084, 1.165, 20.98], [2.96, 7.163, 19.234], [6.552, 0.793, 14.084], [1.116, 5.619, 24.64], [2.873, 9.58, 24.263], [6.792, 8.919, 19.818], [9.864, 2.865, 22.869], [5.268, 6.786, 15.704], [9.549, 3.553, 16.326], [2.318, 9.685, 18.308], [9.505, 1.0, 18.726], [9.205, 4.526, 15.204], [2.63, 9.218, 15.774], [0.623, 9.614, 11.639], [7.31, 5.193, 14.114], [5.277, 9.771, 17.665], [8.821, 10.186, 14.659], [3.113, 4.329, 18.699], [8.892, 5.173, 12.707], [4.352, 2.009, 14.421], [5.69, 2.077, 13.866], [1.601, 9.348, 16.982], [1.088, 6.741, 21.057], [8.087, 2.65, 19.124], [2.888, 8.872, 13.263], [5.775, 0.692, 17.572], [8.433, 3.85, 17.384], [9.858, 3.358, 11.218], [4.782, 1.808, 17.341], [0.621, 10.428, 16.578], [4.776, 7.09, 17.104], [2.8, 8.089, 14.634], [6.199, 1.152, 19.094], [4.332, 7.715, 14.804], [6.649, 3.21, 14.398]]}, "run_times": ["melt and quench of 2 cells with the learned potential PET-MAD, 64 runs (172 atoms): 2,131 to 17,304 s each on 4 vCPUs (AMD EPYC, Intel Xeon).", "r²SCAN relaxation, 128 runs (172 atoms): 285 to 2,963 s each on 16 vCPUs (AMD EPYC, Intel Xeon).", "HSE06 single point, 4 runs (172 atoms): 396 to 627 s each on 16 vCPUs (AMD EPYC)."]}